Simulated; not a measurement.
{"property": "XPS core-level shifts at a defect", "host": "silicon", "formula": "Si", "space_group": "Fd-3m", "defect": "Pd on a site of Si next to an interstitial H", "symbol": "Pd_Si–H_i(+1)", "charge": 1, "series": ["Core-level shifts of the host's atoms around a guest on a site of Si next to an interstitial H in silicon"], "method": "Every value is calculated by DFT, and not measured, in the plane-wave PAW program VASP 6.6.1. The cell has 216 sites, on a lattice from r²SCAN in our DFT code, with one mean-value k-point, a cutoff of 320 eV and the PAW files H, Pd and Si_GW. The start is the lowest state of this charge in an earlier search of many sites, shapes and spins, in r²SCAN and HSE06. Its relaxation is in the meta-GGA r²SCAN, as a closed shell. That state's bonds, charges and core levels are used to choose at most three atoms, within 5.5 Å of the defect. On that structure, r²SCAN, the screened hybrid HSE06 and the GGA PBEsol give each one's binding energy as the difference of two total energies (ΔSCF), without and with a whole core hole. Its electron leaves the cell, the valence electrons relax, and the atoms and the other core electrons are held. The hole has no spin, and there is no spin–orbit coupling. Such an energy holds a constant of the PAW file, so only its shift is given, from a reference in the same supercell. Our own code aligns each cell with the perfect one by its far atoms' core levels, and takes out the potential of a charged defect's images, as Kumagai and Oba's point charges (Phys. Rev. B 89, 195205) in the crystal's calculated static permittivity. The warm-ups start from neutral atoms' density, which in a charged cell draws a harmless warning from VASP's mixer (BRMIX).", "definitions": "A positive shift is to a higher binding energy. It's that between two peaks of one sample, with one Fermi level, in the limit of few defects. A defect that moves the Fermi level also moves all the peaks together, which isn't counted. A charged defect's own potential is counted, with no screening by free carriers or by a nearby defect of the other sign. The initial-state part is from the Kohn–Sham core level in the ground state, and the screening part is the rest, which is negative where the electrons screen the hole better than at the reference. The final state is the one that an SCF with a closed shell reached, and there are no satellites, widths or intensities. Few atoms lie beside a dilute defect, so a shift doesn't show that its peak could be seen. A small v is a vacancy.", "lab_check": "This method missed its lab check, whose mark was a mean miss of 25%. On 36 shifts of a host's atom with one or two known bonds changed, r²SCAN's mean miss was 0.63 eV, or 56% of the measured shifts' mean size (59% in HSE06 and 52% in PBEsol). Of the 34 that were measured at 0.3 eV or more, it gave 33 the right sign and 1 almost no shift, but it gave the smaller shift of Si–H in silicon the wrong sign. All are lines of O, C, Si, Ge or As, so no metal's line was checked, and none was measured at a lone defect in a bulk crystal. They are of the same bond at a surface, at an interface or in a film, where its strain, screening and charge differ. Our shift was too large in 13 of the 14 where our defect was charged (mostly O–H), and too small in 15 of the 22 where it was neutral. On 6 shifts between two forms of a guest, mostly in heavily doped or implanted samples, r²SCAN's mean miss was 2.55 eV (89%), with every sign right. Most of that miss is from two shifts in SiO₂ between forms of opposite charge, which it made about 2.5 times too large.", "known_error": "In our tests in r²SCAN, a cell about twice as large moved 35 shifts at 16 charged defects by a mean 0.02 eV (1.5% of their mean size) and at most 0.08, and 12 shifts at 6 neutral ones by a mean 0.04 eV (6%) and at most 0.15, at a deep defect in silicon. A cutoff of 600 eV with harder PAW files for the light elements moved 20 shifts by a mean 0.01 eV (0.7%). Like atoms' core levels in the perfect cells differ by up to 0.04 eV, and mostly by under 0.01, so a shift of under 0.1 eV means little. Searching 61 defects again, with three times the random moves, found a lower state at 7 of their 183 stable charges (4%).", "notes": ["H has no core level.", "Of the reference Pd_Si(0): In the search for starts, another spin was too close to this closed shell to tell which is lower.", "With one k-point, atoms that should be alike beside a deep defect in silicon can differ in their places and shifts, and the most shifted of them is the one given. ", "In our tests on a few gas molecules, the frozen core of this PAW file for Si made Si 2p shifts about 10% larger than all-electron ΔSCF's in PySCF with bonds to F or Cl, and about 20% with bonds to O."], "lines": [{"line": "Pd 3d", "atom": "Pd1", "which": "the defect's own Pd", "neighbours_in_r²SCAN": "1 H at 1.70 Å and 4 Si at 2.33 to 2.48 Å", "against": "the line of Pd_Si(0) in the same crystal", "no_value": {"r²SCAN": "With the core hole, the far atoms feel about half of the usual charge or less, by a rough test of ours. So unless a filled defect level is only polarised, the valence band may have given the defect much of an electron, leaving a hole spread over the cell, whose energy this cell can't give."}}, {"line": "Si 2p", "atom": "Si3", "which": "the Si whose bonds the defect changes most, or one of several such, which is on or near a site of its own, 1.6 Å from the nearest part of the defect", "neighbours_in_r²SCAN": "1 H at 1.63 Å, 3 Si at 2.32 to 2.36 Å and 1 Pd at 2.48 Å", "against": "the line of Si in the perfect crystal", "note": "With the hole the far atoms feel only part of the charge that they do of a hole in the perfect crystal (69% in r²SCAN and 68% in PBEsol). So some charge may have fallen towards that hole, or another final state may lie close by, and this shift is less sure.", "shift_eV": {"r²SCAN": 0.58, "HSE06": 0.66, "PBEsol": 0.49}, "agreement_between_methods": "The three methods agree on the sign. They span 0.17 eV, or 29% of their mean size.", "parts_in_r²SCAN_eV": {"initial_state": 0.61, "screening": -0.03}, "alignment_and_images_included_in_r²SCAN_eV": 0.2, "reference_sites_in_r²SCAN": [{"neighbours": "4 Si at 2.36 Å"}]}], "structure_in_r²SCAN": {"shape": "One Pd lies on a 4-fold site of Si, with 1 H at 1.70 Å and 4 Si at 2.33 to 2.48 Å. One H lies between the sites, with 1 Si at 1.63 Å and 1 Pd at 1.70 Å. Those two atoms are 1.70 Å apart.", "largest_force_eV_per_Å": 0.03, "triplet_above_the_closed_shell_at_this_structure_and_k_point_eV": 0.7, "nearest_and_most_shifted_atoms": {"columns": "atom, x, y and z (Å from the defect's middle), and initial-state shift (eV; Pd 3d and Si 2p) from its own site in the perfect crystal, or for one of the defect's own atoms from its reference", "rows": ["Pd1 -0.189 0.586 -0.585 +0.49", "H2 0.189 -0.585 0.586 –", "Si3 -1.347 -0.968 0.970 +0.61", "Si4 -1.203 2.071 -2.069 +0.22", "Si5 0.027 -2.289 2.290 +0.13", "Si6 1.373 -0.652 -1.961 +0.67", "Si7 1.372 1.962 0.653 +0.67", "Si8 1.394 -3.488 0.778 +0.24", "Si9 2.708 -2.065 -0.590 +0.33", "Si10 1.394 -0.777 3.489 +0.24", "Si11 2.708 0.591 2.066 +0.33", "Si12 -2.654 -2.139 -0.614 +0.37", "Si13 -2.655 0.615 2.140 +0.37", "Si14 -2.628 0.629 -3.323 +0.31", "Si15 -2.628 3.324 -0.628 +0.30", "Si16 0.032 -2.073 -3.310 +0.33", "Si17 0.032 3.311 2.075 +0.33"]}, "references": {"Pd_Si(0)": "One Pd lies on a 4-fold site of Si, with 4 Si at 2.33 to 2.37 Å."}, "primitive_cell_Å": ["0.0000 2.7221 -2.7221", "-2.7221 -2.7221 0.0000", "0.0000 2.7221 2.7221"], "supercell_matrix": [[-3, -6, -3], [-3, 0, 3], [-3, 0, -3]], "nearest_image_Å": 16.3}, "run_times": ["r²SCAN relaxation in VASP, with core levels and a triplet's single point, 2 runs (216 to 217 atoms): 966 to 1,221 s each on 16 vCPUs (AMD EPYC).", "r²SCAN relaxation of the perfect cell in VASP, with core levels and Bader charges (216 atoms): 466 s on 16 vCPUs (AMD EPYC).", "r²SCAN single point in VASP, and its Bader charges in critic2 (216 atoms): 447 s on 16 vCPUs (Intel Xeon).", "r²SCAN single points without a core hole and with each, in VASP, from a semilocal warm-up, 3 runs (216 to 217 atoms): 488 to 1,699 s each on 16 vCPUs (AMD EPYC, Intel Xeon).", "HSE06 single point without a core hole, in VASP, from a semilocal warm-up, 2 runs (216 to 217 atoms): 1,251 to 1,492 s each on 16 vCPUs (AMD EPYC).", "HSE06 single point with a core hole, in VASP, from a semilocal warm-up, 2 runs (216 to 217 atoms): 870 to 2,783 s each on 16 vCPUs (AMD EPYC, Intel Xeon).", "PBEsol single points without a core hole and with each, in VASP, from a semilocal warm-up, 2 runs (216 to 217 atoms): 297 to 364 s each on 16 vCPUs (AMD EPYC).", "PBEsol single point without a core hole, in VASP, from a semilocal warm-up (216 atoms): 156 s on 16 vCPUs (AMD EPYC)."]}